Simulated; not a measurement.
{"formula": "CaBi2O6", "space_group": "P4_2/mnm", "property": "Seebeck coefficient against doping and temperature", "of": {"carriers": "holes"}, "method": {"name": "Boltzmann equation at a constant relaxation time, on r²SCAN's bands with spin–orbit coupling", "program": "The DFT code and BoltzTraP2 26.3.1", "known_error": "In our tests on six undoped semimetals at 300 K, it had the wrong sign in four, and missed the measured coefficients by 9 to 177 μV/K. In later tests with the DFT code on ScAs and WSi₂, whose bands overlap by over 1 eV, it had the right signs, and missed their small coefficients by up to 7 μV/K. In our tests on 18 doped crystals with gaps under 1 eV in r²SCAN, it missed 76 measured coefficients by 24 μV/K in the median, and nine in ten by under 100. Our checks add no k-points between the lines that a note describes, so a value can occasionally be off by several times what they show, above all where many bands cross near an edge, as in a supercell."}, "notes": ["The undoped values hang on the gap, and the coefficient above all on the assumption that electrons and holes have the same relaxation time.", "Each mass is that of one parabolic band with as many holes and the same conductivity or Seebeck coefficient. Those are of the holes alone, and count the undoped crystal's own among them.", "The values without an axis are for grains of all orientations side by side.", "While one sign of carrier conducts, the coefficient depends on how the relaxation time changes with energy, and not on its length. The second set of values has scattering in proportion to the density of states, which in doped crystals missed measurements by more, nearly always falling short, and sometimes had the wrong sign.", "Doping only moves the Fermi level in the static crystal's bands, which is crude at 10²¹ per cm³. Phonon drag and polarons are left out, and whether the crystal can be so doped or so heated isn't calculated.", "The remaining notes are on the crystal's structure and ground state.", "The ground state's two gaps alone don't show whether spin–orbit coupling has inverted the bands."], "caution": "Some of these results are doubtful; see the notes after them.", "values": {"net_doping_per_cm3": [1e+18, 1e+19, 1e+20, 1e+21], "seebeck_coefficient_microvolt_per_K": {"300 K": [-161, 258, 210, 66], "600 K": [-134, -106, 190, 121], "900 K": [-121, -115, 1, 152]}, "seebeck_coefficient_with_scattering_by_density_of_states_microvolt_per_K": {"300 K": [-258, -275, 128, 29], "600 K": [-150, -168, -209, 39], "900 K": [-120, -126, -171, -84]}, "seebeck_coefficient_by_axis_microvolt_per_K": {"a": {"300 K": [-157, 262, 210, 69], "600 K": [-131, -101, 194, 124], "900 K": [-119, -112, 9, 156]}, "c": {"300 K": [-169, 251, 210, 62], "600 K": [-139, -114, 179, 115], "900 K": [-126, -122, -16, 142]}}, "conductivity_over_relaxation_time_1e18_per_ohm_m_s": {"300 K": [0.13, 0.14, 1.1, 9.7], "600 K": [1.3, 1.1, 1.2, 8.6], "900 K": [3.3, 3.0, 2.2, 7.3]}, "conductivity_over_relaxation_time_by_axis_1e18_per_ohm_m_s": {"a": {"300 K": [0.13, 0.14, 1.2, 9.9], "600 K": [1.3, 1.1, 1.2, 8.8], "900 K": [3.2, 3.0, 2.2, 7.6]}, "c": {"300 K": [0.14, 0.14, 1.1, 9.4], "600 K": [1.3, 1.1, 1.2, 8.1], "900 K": [3.4, 3.1, 2.2, 6.8]}}, "undoped_seebeck_coefficient_microvolt_per_K": {"300 K": -201, "600 K": -136, "900 K": -122}, "undoped_seebeck_coefficient_with_scattering_by_density_of_states_microvolt_per_K": {"300 K": -236, "600 K": -148, "900 K": -119}, "undoped_seebeck_coefficient_by_axis_microvolt_per_K": {"a": {"300 K": -198, "600 K": -133, "900 K": -119}, "c": {"300 K": -206, "600 K": -141, "900 K": -127}}, "undoped_conductivity_over_relaxation_time_1e18_per_ohm_m_s": {"300 K": 0.17, "600 K": 1.3, "900 K": 3.3}, "undoped_conductivity_over_relaxation_time_by_axis_1e18_per_ohm_m_s": {"a": {"300 K": 0.16, "600 K": 1.3, "900 K": 3.2}, "c": {"300 K": 0.17, "600 K": 1.4, "900 K": 3.4}}, "undoped_carriers_of_each_sign_per_cm3": {"300 K": 1.5e+18, "600 K": 1.3e+19, "900 K": 3.7e+19}, "fermi_level_below_the_valence_band_top_eV": {"300 K": [-0.1, -0.05, 0.01, 0.14], "600 K": [-0.15, -0.14, -0.05, 0.12], "900 K": [-0.21, -0.2, -0.12, 0.08]}, "conductivity_mass_in_electron_masses": {"300 K": [2.4, 2.4, 2.5, 2.9], "600 K": [2.8, 2.8, 2.8, 3.3], "900 K": [3.4, 3.4, 3.4, 3.9]}, "seebeck_mass_in_electron_masses": {"300 K": [2.3, 2.3, 2.3, 2.3], "600 K": [2.3, 2.3, 2.3, 2.3], "900 K": [2.3, 2.3, 2.3, 2.3]}, "highest_power_factor_over_relaxation_time_1e10_W_per_m_K2_s": {"300 K": 5.8, "600 K": 13, "900 K": 17}, "doping_at_that_power_factor_per_cm3": {"300 K": 3e+20, "600 K": 7e+20, "900 K": 1e+21}, "seebeck_coefficient_at_that_power_factor_microvolt_per_K": {"300 K": 139, "600 K": 145, "900 K": 152}, "gap_of_these_bands_eV": 0.12}, "structure": {"cell": {"a": 5.013, "c": 10.111}, "sites": [["Ca", "2a", 0, 0, 0], ["Bi", "4e", 0, 0, 0.3328], ["O", "4f", 0.3178, 0.3178, 0], ["O", "8j", 0.2979, 0.2979, 0.3214]], "relaxed_in": "r²SCAN", "starting_structure": "a guess, made by putting other elements into another crystal's structure, and relaxing or resizing it with learned potentials"}, "ground_state": {"method": "r²SCAN", "program": "dft", "energy_above_hull_meV_per_atom": 55, "magnetic_order": "none"}, "notes_on_the_results": {"notes": ["The undoped crystal's own electrons and holes change the coefficient by 10 μV/K or more up to 10¹⁹ per cm³ at 300 K, up to 10²⁰ at 600 K and up to 10²¹ at 900 K, and the second set's often at heavier doping and lower temperature too. Those values, of which some even have their sign reversed, hang on the gap, and on giving electrons and holes the same relaxation time. r²SCAN usually makes a gap too narrow. HSE06 gives these bands a gap of 0.99 eV.", "The bands have a gap of 0.12 eV, against a gap of 0.09 eV without spin–orbit coupling. A narrow gap or an overlap can change much with the method, and these results with it.", "Within 0.3 eV of their top, the valence bands have maxima at Γ (one valley).", "The sums count the calculated bands' states within 1.2 eV of the band edges, with BoltzTraP2's limit on the Fermi function's argument (fd._FD_XMAX) set to 60. For the second set, our script finds the mean squared velocity at each energy in bins of 0.005 meV, on up to eight randomly shifted k-meshes.", "BoltzTraP2 interpolated the bands from 270 k-points that symmetry leaves distinct, and misses further points near the edges by about 2 meV. The crystal's lattice planes lie up to 10.1 Å apart, so each k-point near a band edge was put on a line of 16 across the zone, at right angles to those planes. As a check, the sums were repeated with lines of half as many, and with a Fourier series that is smoother from one line to the next, and on a coarser mesh of the interpolated bands, each time with other random shifts. That changes the given tables of Seebeck coefficients and conductivities by 2% or less, with a coefficient's size taken as at least 86 μV/K and at most 500.", "The highest power factor is sought among the dopings of 10¹⁷ to 10²¹ per cm³ that give the coefficient the carriers' own sign, and leave the Fermi level within 0.5 eV of the gap. At 900 K it is still rising at one of those limits.", "The remaining notes are on the crystal's structure and ground state.", "Another structure of this formula, one built by analogy with a form of SrBi₂O₆, in space group P-31m, lies 27 meV per atom below the crystal.", "In r²SCAN, a gap as narrow as this crystal's is often half the real one, or less."]}, "run_times": {"this_property": ["r²SCAN+SOC single point with band energies, 3 runs (18 atoms, 192 k-points): from 20 s (bands at 17 k-points) to 38 s (bands at 43 k-points) on 16 vCPUs, summing to 84 s.", "r²SCAN+SOC single point with band energies (18 atoms, 192 k-points, bands at 210 k-points): 18 min on 16 vCPUs (Intel Xeon).", "BoltzTraP2, band interpolation and Boltzmann transport, 4 runs (18 atoms, 16 bands): from 16 s (146 irreducible k-points) to 58 s (270 irreducible k-points) on 4 vCPUs (AMD EPYC), summing to 1.9 min.", "BoltzTraP2, band interpolation and search for valleys (18 atoms, 16 bands, 66 irreducible k-points): 2 s on 4 vCPUs (AMD EPYC).", "Together these used 5.3 vCPU-hours."]}}